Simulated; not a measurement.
{"title": "The residual resistivity of amorphous Cu65P35", "composition, at.%": {"Cu": 65.0, "P": 35.0}, "series": ["The residual resistivity of amorphous Cu–P"], "method": "The Kubo–Greenwood formula, summed by our own script on the levels and velocities of plane-wave PAW DFT in VASP 6.6.1, in r²SCAN, PBEsol and LDA, all on structures that PBEsol relaxed at 400 eV on 2×2×2 k-points. Each method has one self-consistent run on each cell, on 8 other inequivalent k-points, at 400 eV, with a Gaussian smearing of 0.1 eV and the PBE PAW datasets P and Cu. The runs have no spin, and no moments were tried. A periodic cell conducts perfectly by itself, so each one's conductivity, as a mean over directions, was summed with an added scattering rate η of 0.1 to 0.5 eV (a Lorentzian's half width), and fitted to 1/(ρ + aη) + cη. The result is the cells' mean ρ, and the extrapolation is our own. The atoms are at rest, so it leaves out phonons, as well as grain boundaries, surfaces, spin–orbit coupling and localisation beyond the cell.", "structures found by": "Three glasses of 140 atoms in a cube were quenched on the learned potential PET-MAD-XS, which has no spin, with every mass set to 40 u. Each random packing was held at 2400 K for 4 ps, cooled to 720 K at a fixed volume, in 20 ps, and then further at zero pressure. The learned potential PET-MAD relaxed its atoms, and PBEsol then relaxed those and its volume. That is a far faster quench than any real one, and a deposited film may be less dense, differently ordered, partly crystalline or of several phases.", "our tests": "We haven't tested the size of the glass's cell, or the speed of its quench.", "lab check": "This method missed its lab check on glasses. r²SCAN (or PBEsol, for one with moments) was off by a factor of 1.5 on average, where our limit for passing is 1.35, against the measured resistivities of 14 amorphous alloys of transition metals with Si, Al or N. It was too low for 12 of them, and sevenfold too low for the richest in Si. It also put two of Ti with Si in the wrong order, among three pairs that differ only in composition. All were of two elements, only one had N, and none had Cu, Ru, Rh, Ir, B, C, O or two transition metals.", "results": {"r²SCAN": {"the residual resistivity, in µΩ·cm": 242, "the same from each cell alone, µΩ·cm": [260, 268, 197], "the same from η of 0.2 to 0.6 eV, µΩ·cm": 242, "states at the Fermi level, per eV and atom": 0.3}, "PBEsol": {"the residual resistivity, in µΩ·cm": 218, "the same from each cell alone, µΩ·cm": [234, 239, 181], "the same from η of 0.2 to 0.6 eV, µΩ·cm": 218, "states at the Fermi level, per eV and atom": 0.32}, "LDA": {"the residual resistivity, in µΩ·cm": 217, "the same from each cell alone, µΩ·cm": [233, 239, 180], "the same from η of 0.2 to 0.6 eV, µΩ·cm": 217, "states at the Fermi level, per eV and atom": 0.32}}, "the methods' range, as % of their mean": 11, "each element's rough share of the states at the Fermi level within the atoms' spheres, in r²SCAN, %": {"Cu": 71, "P": 29}, "the relaxed cells, in PBEsol": {"density, g/cm³": 6.36, "shortest and typical distance from an atom of the first element to the nearest of the second, Å": {"P–P": [2.14, 2.24], "P–Cu": [2.16, 2.24], "Cu–Cu": [2.39, 2.5]}}, "the first cell": {"vectors, Å": [[12.43, 0.0, 0.0], [0.0, 12.43, 0.0], [0.0, 0.0, 12.43]], "atoms, Å": [["P", 2.83, 7.97, 5.25], ["P", 7.37, 6.03, 11.77], ["P", 9.67, 6.59, 4.9], ["P", 1.49, 7.85, 11.38], ["P", 2.72, 9.35, 8.5], ["P", 11.49, 10.05, 3.96], ["P", 2.21, 4.27, 9.78], ["P", 3.9, 0.49, 8.85], ["P", 10.21, 0.1, 1.4], ["P", 1.53, 10.27, 2.16], ["P", 6.96, 0.33, 1.14], ["P", 8.39, 11.69, 4.29], ["P", 5.45, 3.73, 8.34], ["P", 10.15, 7.71, 1.24], ["P", 3.13, 4.13, 2.07], ["P", 4.08, 2.46, 1.14], ["P", 2.5, 12.25, 2.06], ["P", 11.07, 10.29, 7.23], ["P", 10.91, 9.29, 9.28], ["P", 5.94, 10.63, 7.05], ["P", 5.68, 1.87, 4.74], ["P", 5.87, 10.06, 10.8], ["P", 8.71, 4.1, 2.3], ["P", 7.29, 12.34, 7.57], ["P", 1.25, 11.9, 11.33], ["P", 0.45, 5.03, 4.57], ["P", 0.16, 0.68, 4.99], ["P", 11.96, 2.89, 0.99], ["P", 4.54, 1.13, 10.84], ["P", 12.34, 1.5, 9.09], ["P", 10.01, 10.9, 10.53], ["P", 7.36, 9.08, 6.42], ["P", 4.9, 6.96, 9.16], ["P", 4.77, 9.64, 0.16], ["P", 8.7, 5.96, 8.58], ["P", 8.45, 11.46, 2.11], ["P", 5.55, 3.56, 12.37], ["P", 3.81, 6.11, 1.39], ["P", 8.77, 2.22, 10.13], ["P", 4.89, 10.59, 3.58], ["P", 7.06, 7.8, 2.84], ["P", 2.26, 10.89, 7.06], ["P", 5.97, 5.1, 5.06], ["P", 11.08, 5.05, 11.3], ["P", 12.34, 6.76, 7.53], ["P", 0.19, 6.48, 2.9], ["P", 3.51, 2.18, 5.07], ["P", 2.02, 3.99, 7.61], ["P", 9.09, 3.2, 6.38], ["Cu", 0.74, 8.41, 4.24], ["Cu", 11.89, 11.16, 2.02], ["Cu", 5.87, 7.47, 0.85], ["Cu", 2.81, 10.72, 0.19], ["Cu", 0.67, 5.85, 10.58], ["Cu", 0.5, 9.63, 0.2], ["Cu", 3.91, 0.23, 3.79], ["Cu", 0.52, 10.6, 5.64], ["Cu", 1.15, 1.52, 1.68], ["Cu", 1.27, 8.44, 6.86], ["Cu", 2.6, 4.12, 4.3], ["Cu", 6.19, 12.1, 4.76], ["Cu", 7.01, 9.7, 4.21], ["Cu", 0.0, 3.55, 10.08], ["Cu", 8.0, 5.55, 6.29], ["Cu", 6.44, 12.19, 11.48], ["Cu", 0.93, 3.98, 2.42], ["Cu", 8.14, 1.11, 5.67], ["Cu", 8.05, 10.04, 11.08], ["Cu", 10.57, 11.97, 4.93], ["Cu", 1.78, 5.88, 6.29], ["Cu", 10.77, 1.83, 5.85], ["Cu", 1.7, 0.16, 8.44], ["Cu", 3.03, 6.36, 10.21], ["Cu", 7.38, 2.62, 1.02], ["Cu", 7.83, 5.82, 3.68], ["Cu", 11.45, 1.19, 3.04], ["Cu", 2.66, 6.95, 3.23], ["Cu", 9.35, 9.78, 5.2], ["Cu", 3.66, 7.57, 7.35], ["Cu", 10.45, 2.85, 11.59], ["Cu", 5.3, 6.35, 3.09], ["Cu", 11.23, 8.28, 5.97], ["Cu", 2.88, 0.86, 12.37], ["Cu", 8.24, 12.2, 9.66], ["Cu", 6.55, 7.88, 10.59], ["Cu", 11.88, 0.03, 7.26], ["Cu", 4.37, 3.67, 10.38], ["Cu", 6.41, 7.39, 5.28], ["Cu", 12.16, 4.44, 7.5], ["Cu", 10.31, 9.51, 12.33], ["Cu", 1.75, 9.93, 10.42], ["Cu", 2.28, 0.33, 5.7], ["Cu", 7.15, 7.58, 8.1], ["Cu", 0.65, 2.2, 6.94], ["Cu", 9.46, 11.93, 7.32], ["Cu", 9.2, 9.07, 7.65], ["Cu", 6.77, 3.55, 3.54], ["Cu", 8.74, 0.94, 12.06], ["Cu", 8.63, 9.26, 2.02], ["Cu", 9.05, 7.92, 9.86], ["Cu", 3.24, 2.01, 7.37], ["Cu", 0.3, 1.55, 11.67], ["Cu", 2.3, 1.99, 10.1], ["Cu", 8.33, 7.94, 12.33], ["Cu", 9.32, 2.73, 4.02], ["Cu", 5.02, 5.73, 11.73], ["Cu", 9.82, 2.31, 1.57], ["Cu", 3.56, 7.78, 12.26], ["Cu", 4.02, 4.14, 6.49], ["Cu", 4.11, 10.94, 5.73], ["Cu", 5.1, 9.22, 8.8], ["Cu", 6.6, 5.41, 9.63], ["Cu", 10.27, 6.19, 6.98], ["Cu", 12.23, 11.42, 9.55], ["Cu", 6.76, 3.24, 6.28], ["Cu", 7.87, 3.53, 8.49], ["Cu", 6.58, 2.22, 10.78], ["Cu", 10.74, 4.43, 5.23], ["Cu", 9.35, 5.6, 0.53], ["Cu", 4.04, 6.18, 5.2], ["Cu", 6.1, 9.66, 1.94], ["Cu", 2.83, 9.74, 3.91], ["Cu", 8.92, 4.69, 10.53], ["Cu", 10.93, 6.08, 9.3], ["Cu", 0.21, 2.84, 4.46], ["Cu", 0.47, 8.06, 9.3], ["Cu", 10.71, 8.05, 3.46], ["Cu", 10.34, 2.47, 8.23], ["Cu", 10.28, 5.68, 2.87], ["Cu", 1.52, 6.85, 1.05], ["Cu", 6.75, 5.04, 1.36], ["Cu", 5.71, 11.61, 9.19], ["Cu", 5.63, 1.54, 2.51], ["Cu", 4.8, 11.74, 1.44], ["Cu", 11.79, 7.41, 12.11], ["Cu", 5.6, 5.83, 7.27], ["Cu", 11.92, 5.27, 0.97], ["Cu", 11.48, 11.73, 12.09], ["Cu", 5.82, 1.56, 7.96], ["Cu", 10.48, 0.71, 10.1]]}, "run_times": ["melting and quenching, on the learned potential PET-MAD-XS, 3 runs (140 atoms): 1,284 to 1,471 s each on 4 vCPUs (AMD EPYC).", "relaxations with the learned potential PET-MAD, and not DFT, 3 runs (140 atoms): 27 to 44 s each on 4 vCPUs (AMD EPYC).", "PBEsol relaxation, in VASP, 6 runs (140 atoms): 1,507 to 2,706 s each on 32 vCPUs (AMD EPYC, Intel Xeon).", "r²SCAN single point with optical matrix elements, in VASP, 3 runs (140 atoms): 1,133 to 2,196 s each on 32 vCPUs (AMD EPYC, Intel Xeon).", "PBEsol single point with optical matrix elements, in VASP, 3 runs (140 atoms): 761 to 1,502 s each on 32 vCPUs (AMD EPYC, Intel Xeon).", "LDA single point with optical matrix elements, in VASP, 3 runs (140 atoms): 889 to 1,465 s each on 32 vCPUs (AMD EPYC)."]}